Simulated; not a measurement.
{"formula": "MnIr2Te6", "space_group": "C2/m", "property": "plasma frequency and Fermi velocity", "method": {"name": "r²SCAN", "program": "The DFT code and BoltzTraP2 26.3.1", "known_error": "In our tests on 28 metals, its plasma frequencies missed the measured ones by 13% in the median and were mostly too high, most of all in the magnets Fe and FeSn, at 1.7 and 2.6 times the measured."}, "notes": ["BoltzTraP2 interpolated the bands from 663 irreducible k-points. The sums over the Fermi surface are at 300 K, without spin–orbit coupling. The plasma frequency is Drude's, unscreened. All electrons are taken to have one mean free path λ, which isn't calculated. Correlations that make electrons heavier are left out.", "These are the figures of the magnetic order that is given, and can change much with that order.", "The remaining notes are on the crystal's structure and ground state.", "r²SCAN can give a metal moments that are too large, or that the real one lacks, and can choose the wrong order."], "structure": {"cell": {"a": 20.125, "b": 4.025, "c": 5.591, "beta": 90.53}, "sites": [["Mn", "2a", 0, 0, 0], ["Ir", "4i", 0.3387, 0, 0.517], ["Te", "4i", 0.121, 0, 0.2091], ["Te", "4i", 0.2178, 0, 0.7271], ["Te", "4i", 0.4532, 0, 0.2894]], "relaxed_in": "r²SCAN", "starting_structure": "a calculated one from the Open Quantum Materials Database"}, "values": {"plasma_frequency_eV": 2.9, "rms_fermi_velocity_1e5_m_per_s": 4.61, "resistivity_times_mean_free_path_1e-16_ohm_m2": 29.0, "lowest_plasma_frequency_eV": 2.5, "highest_plasma_frequency_eV": 3.39, "resistivity_times_mean_free_path_along_best_axis_1e-16_ohm_m2": 21.8, "resistivity_times_mean_free_path_along_worst_axis_1e-16_ohm_m2": 38.6, "spin_polarisation_of_current_percent": 0}, "ground_state": {"method": "r²SCAN", "program": "dft", "energy_above_hull_meV_per_atom": 60, "magnetic_order": "ferromagnetic"}, "notes_on_the_results": {"notes": ["The plasma frequency is 3.39 eV at 8° from [10−1], 2.74 along b and 2.50 at 23° from the normal to the ab plane, with a root mean square of 2.90.", "The resistivity times λ is 21.8 × 10⁻¹⁶ Ω m² at 9° from [10−1], 31.5 along b and 38.6 at 24° from the normal to the ab plane, with a harmonic mean of 29.0.", "The mean plasma frequency is 2.05 eV for the majority spin and 2.05 eV for the minority spin, which add in squares. In these sums the two spins have 0.21 and 0.18 states per eV and atom, with root-mean-square velocities of 4.44 and 4.80 × 10⁵ m/s. With one relaxation time, the current's spin polarisation is 0%."]}, "run_times": {"this_property": ["r²SCAN single point with band energies, 5 runs (9 atoms, 400 k-points, spin-polarised): from 23 s (bands at 95 k-points) to 80 s (bands at 663 k-points) on 16 vCPUs (AMD EPYC), summing to 3.9 min.", "BoltzTraP2, band interpolation and Boltzmann transport, 3 runs (9 atoms, 7 bands): from 4 s (95 irreducible k-points) to 5 s (663 irreducible k-points) on 4 vCPUs (AMD EPYC), summing to 13 s.", "Together these used 64 vCPU-minutes."]}}